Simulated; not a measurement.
{"formula": "TlCr5Se8", "space_group": "C2/m", "property": "the band gap in LAK, TASK, mTASK or HLE17, semilocal stand-ins for a hybrid", "method": {"name": "a meta-GGA made for gaps, starting from the crystal as relaxed in r²SCAN", "program": "VASP 6.6.1", "settings": {"functional": "mTASK"}, "run_in": "mTASK", "in_general": "Each meta-GGA is self-consistent on the ground state's structure and magnetic order, without spin–orbit coupling. In our tests against measured gaps, mean errors for s–p semiconductors and wide-gap insulators were: TASK +0.1 and −0.5 eV, mTASK +0.4 and +0.5, LAK −0.2 and −2.4, HLE17 −0.3 and −1.7, and r²SCAN −0.6 and −2.5. All were low for oxides with empty d shells, and TASK averaged −0.7 in oxides and fluorides. VASP gives the levels, and our own scripts find the band edges. Any check in GPAW calls Libxc through a wrapper of our own for LAK and HLE17, and makes some of its PAW files afresh.", "caveats": ["With Tl, Pb or Bi, mTASK's gaps lay 1.0 eV over the measured ones on average in our six tests, partly for want of spin–orbit coupling."]}, "notes": ["With Tl, Pb or Bi, mTASK's gaps lay 1.0 eV over the measured ones on average in our six tests, partly for want of spin–orbit coupling."], "structure": {"cell": {"a": 18.949, "b": 3.665, "c": 9.089, "beta": 105.32}, "sites": [["Tl", "2a", 0, 0, 0], ["Cr", "2d", 0, 0.5, 0.5], ["Cr", "4i", 0.1578, 0, 0.4743], ["Cr", "4i", 0.2044, 0, 0.8343], ["Se", "4i", 0.0761, 0, 0.6515], ["Se", "4i", 0.2619, 0, 0.3441], ["Se", "4i", 0.3299, 0, 0.0109], ["Se", "4i", 0.4164, 0, 0.6775]], "relaxed_in": "r²SCAN", "starting_structure": "a measured one from the Crystallography Open Database"}, "values": {"band_gap_in_mTASK_in_eV": 0.27, "excess_of_the_least_direct_gap_over_the_band_gap_in_mTASK_in_eV": 0.27}, "notes_on_the_results": {"notes": ["Band gap in mTASK, by VASP, on the structure and in the magnetic order that r²SCAN gave: 0.27 eV, indirect, from a point near k = (0.52, 0, 0.26) to a point near k = (0.11, 0.38, 0.44). Both edges belong to the majority spin. The least direct gap within one spin is 0.54 eV, at a point near k = (0, 0.13, 0). Here k is in the reciprocal axes of the conventional cell.", "Band gap in r²SCAN itself, by our DFT code in the ground state: 0.42 eV, indirect, from the zone-boundary point k = (1, 0, −0.5) to a point near k = (1, 0.47, −0.5).", "Moments within atomic spheres in mTASK: Cr 3.23 μB (r²SCAN has 2.93), Se 0.28 μB (r²SCAN has 0.12)."]}, "run_times": {"this_calculation": ["VASP, mTASK ground state and band-edge search, including its r²SCAN start (14 atoms, 80 k-points, spin-polarised): 44 min on 16 vCPUs (Intel Xeon)."]}}